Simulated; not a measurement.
{"formula": "BaCa2Au6", "space_group": "Immm", "property": "Mössbauer parameters", "of": {"nucleus": "197Au"}, "method": {"name": "r²SCAN", "program": "dft", "known_error": "Those of linear gold(I) were 11 to 38% too small, and those of square-planar gold(III) up to 1.9 mm/s off, most of all where the measured one is near zero."}, "notes": ["Spin–orbit coupling is left out, which can move the gradients at and beside Au. In our tests it moved some heavy elements' by next to nothing, and Bi's in Bi₂Se₃ by over half.", "The line was fitted to shifts from −1.47 to +2.45 mm/s, so one outside that range may be further off."], "values": {"sites": {"Au1": {"isomer_shift_mm_per_s": null, "quadrupole_splitting_mm_per_s": 3.21, "Vzz_1e21_V_per_m2": 28.0, "asymmetry": 0.71, "Vzz_axis": "along a"}, "Au2": {"isomer_shift_mm_per_s": null, "quadrupole_splitting_mm_per_s": -1.46, "Vzz_1e21_V_per_m2": -13.6, "asymmetry": 0.3, "Vzz_axis": "along c"}}}, "structure": {"cell": {"a": 3.93, "b": 7.936, "c": 14.305}, "sites": [["Ba", "2a", 0, 0, 0], ["Ca", "4j", 0.5, 0, 0.3592], ["Au", "4h", 0, 0.1733, 0.5], ["Au", "8l", 0, 0.3007, 0.3193]], "relaxed_in": "r²SCAN", "starting_structure": "a calculated one from the Alexandria database"}, "ground_state": {"method": "r²SCAN", "program": "dft", "energy_above_hull_meV_per_atom": 73, "magnetic_order": "none"}, "notes_on_the_results": {"notes": ["The parameters are for atoms at rest. Velocities are for the γ ray of 77.3 keV. The splitting has the sign of eQVzz, for the ground level's tabulated quadrupole moment Q of +547 mb (Stone, IAEA, INDC(NDS)-0833, 2021). A site's number counts its element's sites in the structure's order.", "At Au1 the isomer shift comes out as +5.83 mm/s.", "At Au2 the isomer shift comes out as +4.71 mm/s.", "By Löwdin's projections in the DFT code, Au1's d orbitals hold 9.72 electrons, and dxy + dx²−y² − (dxz + dyz)/2 − dz² is −0.01, with z along the axis of Vzz; Au2's d orbitals hold 9.76 electrons, and dxy + dx²−y² − (dxz + dyz)/2 − dz² is +0.02, with z along the axis of Vzz. These counts move charge from anions to cations, so they compare only between sites with like neighbours, and to about 0.03 electron. A positive imbalance makes Vzz more positive, but uneven p orbitals, which aren't counted, often outweigh it.", "The isomer shift is against a source in Pt, from the density at the nucleus by a straight line that is fitted to the measured shifts of 12 sites. It misses those by nearly a fifth of their range, so the shift isn't given as a value."]}, "run_times": {"this_property": ["r²SCAN single point with electric field gradients (9 atoms, 2,160 k-points): 1.9 min on 16 vCPUs (Intel Xeon).", "r²SCAN single point with electric field gradients on a coarser k-mesh as a check (9 atoms, 1,024 k-points): 95 s on 4 vCPUs (Intel Xeon).", "r²SCAN single point (9 atoms, 400 k-points): 40 s on 4 vCPUs (AMD EPYC).", "Together these used 39 vCPU-minutes."]}}